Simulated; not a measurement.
{"formula": "Cs2LaLuS4", "space_group": "P-3m1", "property": "refractive index and optical absorption", "method": {"name": "r²SCAN+rVV10 by independent particles, moved to HSE06's gap, without excitons, local fields, phonons or spin–orbit coupling", "program": "dft", "known_error": "In our tests on 54 crystals with direct gaps over 1.2 eV, it missed the refractive index measured below the gap by 3% on average, while Abbe numbers were about a quarter too high, and absorption near the edge was often only half the measured."}, "notes": ["r²SCAN+rVV10 misplaces the f levels of La, so the transitions from or to them are unreliable.", "The onsets share the error of HSE06's gap. In our tests on 150 semiconductors to which it gave 1 to 4 eV, HSE06 missed the measured gap by 0.3 eV on average, and was up to about 1 eV too narrow in ionic ones.", "The remaining notes are on the crystal's structure and ground state.", "The gap in r²SCAN+rVV10 is typically 20 to 30% too narrow, by our tests."], "caution": "Some of these results are doubtful; see the notes after them.", "values": {"refractive_index_at_long_wavelengths": 2.18, "electronic_permittivity": 4.73, "refractive_index_at_589_nm": 2.27, "refractive_index_at_589_nm_by_polarisation": {"across c": 2.3, "along c": 2.23}, "birefringence_at_long_wavelengths": 0.058, "birefringence_at_589_nm": 0.072, "abbe_number": 15, "onset_of_direct_absorption_at_1_per_μm_eV": 3.49, "onset_above_band_gap_eV": 0.4, "onset_of_direct_absorption_at_10_per_μm_eV": 3.68, "direct_absorption_at_589_nm_per_μm": 0, "efficiency_of_an_ideal_solar_cell_0.5_μm_thick_by_direct_absorption_percent": 1.1}, "structure": {"cell": {"a": 4.136, "c": 16.044}, "sites": [["Cs", "2d", "1/3", "2/3", 0.2569], ["La", "1a", 0, 0, 0], ["Lu", "1b", 0, 0, 0.5], ["S", "2d", "1/3", "2/3", 0.5858], ["S", "2d", "1/3", "2/3", 0.9]], "relaxed_in": "r²SCAN+rVV10", "starting_structure": "a calculated one from the Open Quantum Materials Database"}, "ground_state": {"method": "r²SCAN+rVV10", "program": "dft", "energy_above_hull_meV_per_atom": 28, "magnetic_order": "none"}, "notes_on_the_results": {"notes": ["Every transition is moved up by 0.60 eV, which makes the least direct gap 3.49 eV, as in HSE06. The band gap in HSE06 is 3.10 eV, and without phonons nothing is absorbed between the two.", "The transition across r²SCAN+rVV10's least direct gap, at M, is allowed: its Kane energy 2|p|²/m is 1.02 eV, as a mean over polarisations (1.5 across c and 0.00 along c).", "Some polarisation reaches 1 per μm at 3.49 eV, and at 3.61 eV all of them do, a spread of 0.12 eV. By axis, it is first reached at 3.49 eV across c and 3.61 eV along c.", "Up to 10 eV, the mean ε₂, smoothed by 0.1 eV, has peaks of 5.2 at 4.7 eV, 5.0 at 5.4 eV and 8.2 at 7.8 eV.", "Sunlight (AM1.5G) offers 1.4 mA/cm² above the band gap of 3.10 eV, of which a film 500 nm thick on a mirror, with no reflection at its front, absorbs 0.4 by direct transitions. With only the radiative loss of a perfect absorber with that gap, a film's efficiency would be 1.1%. With so indirect a gap a real film also absorbs with a phonon's help, as silicon does, and could be far more efficient.", "Spin–orbit coupling, which is left out, narrows the band gap by 0.05 eV, and may move the onsets by as much."]}, "run_times": {"this_property": ["HSE06 single point (8 atoms, 72 k-points): 10 s on 16 vCPUs (AMD EPYC).", "r²SCAN+rVV10 single point with independent-particle optics (8 atoms, 98 k-points, 99 bands, k·p interpolation between the k-points): 53 s on 4 vCPUs (Intel Xeon).", "r²SCAN+rVV10 single point with independent-particle optics (8 atoms, 98 k-points, 1 k-point for the optics, 36 empty bands): 26 s on 4 vCPUs (Intel Xeon).", "Together these used 7.9 vCPU-minutes."]}}